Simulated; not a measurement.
{"formula": "ZrPdGe", "space_group": "Pnma", "property": "phonon spectrum", "method": {"name": "harmonic phonons by finite displacements in r²SCAN", "program": "The DFT code for the forces and phonopy 4.13 for the interpolation, with our own scripts for the force constants and sums", "known_error": "In our tests on crystals that r²SCAN makes metals without moments, the entropy at 298 K was typically 2% from the measured one and at worst 13% too low (13 crystals), the highest optical frequency at Γ, without any longitudinal shift, typically 4% and at worst 14% (14), and the zone's boundary wasn't tested."}, "notes": ["The force constants are from frozen waves at 10 distinct wavevectors, on a superlattice that is at least 13 Å across.", "The electrons are smeared by 0.15 eV, which weakens any anomaly that comes from the Fermi surface.", "The sums over the modes are given whether or not the crystal survives to each temperature, and leave out anharmonicity, thermal expansion and the electrons' part.", "The k-points can move a metal's low modes far: in our tests a denser mesh raised one by half in one metal, and made a large imaginary one real in another.", "An instability that the Fermi surface causes between the calculated wavevectors could be missed, as could a weak one to a uniform strain.", "The Debye temperature is that of a Debye spectrum with the same mean frequency, and can lie far from the usual one, which rests on the sound waves.", "The dispersion's lines are in the reciprocal axes of the conventional cell, and run from Γ up to the wave that doubles the primitive cell. A point with * is interpolated, which is least sure for the lowest branches, and can make a real mode imaginary.", "Wavevectors q are in the reciprocal axes of the conventional cell."], "caution": "Some of these results are doubtful; see the notes after them.", "structure": {"cell": {"a": 6.707, "b": 3.963, "c": 7.736}, "sites": [["Zr", "4c", 0.0299, 0.25, 0.1849], ["Pd", "4c", 0.1412, 0.25, 0.5614], ["Ge", "4c", 0.2521, 0.25, 0.8773]], "relaxed_in": "r²SCAN", "starting_structure": "a calculated one from the Materials Project"}, "values": {"has_imaginary_modes": false, "highest_frequency_cm-1": 256, "optical_frequencies_at_gamma_cm-1": [88, 102, 102, 106, 107, 114, 126, 130, 141, 142, 144, 146, 148, 148, 151, 155, 162, 165, 168, 191, 196, 203, 215, 223, 225, 226, 229, 236, 236, 237, 239, 243, 252], "frequencies_at_zone_boundary_cm-1": {"q = (0, 0, 1/2)": [61, 61, 63, 63, 111, 111, 114, 114, 118, 118, 127, 127, 141, 141, 144, 144, 147, 147, 157, 157, 167, 167, 194, 194, 218, 218, 223, 223, 226, 226, 228, 228, 243, 243, 247, 247], "q = (1/2, 0, 0)": [69, 69, 75, 75, 102, 102, 104, 104, 122, 122, 133, 133, 140, 140, 143, 143, 156, 156, 156, 156, 159, 159, 187, 187, 220, 220, 225, 225, 228, 228, 232, 232, 240, 240, 240, 240], "q = (1/2, 0, 1/2)": [82, 82, 84, 84, 95, 95, 102, 102, 130, 130, 140, 140, 147, 147, 147, 147, 148, 148, 150, 150, 163, 163, 179, 179, 219, 219, 223, 223, 232, 232, 234, 234, 238, 238, 238, 238], "q = (0, 1/2, 1/2)": [94, 94, 108, 108, 111, 111, 114, 114, 121, 121, 131, 131, 141, 141, 144, 144, 150, 150, 156, 156, 173, 173, 178, 178, 207, 207, 222, 222, 236, 236, 241, 241, 241, 241, 255, 255], "q = (1/2, 1/2, 1/2)": [98, 98, 98, 98, 110, 110, 110, 110, 130, 130, 130, 130, 144, 144, 144, 144, 156, 156, 156, 156, 166, 166, 166, 166, 218, 218, 218, 218, 238, 238, 238, 238, 249, 249, 249, 249], "q = (0, 1/2, 0)": [100, 100, 102, 102, 105, 105, 112, 112, 114, 114, 132, 132, 140, 140, 143, 143, 155, 155, 168, 168, 171, 171, 174, 174, 204, 204, 225, 225, 235, 235, 237, 237, 243, 243, 256, 256], "q = (1/2, 1/2, 0)": [100, 100, 100, 100, 109, 109, 109, 109, 129, 129, 129, 129, 135, 135, 135, 135, 157, 157, 157, 157, 173, 173, 173, 173, 219, 219, 219, 219, 236, 236, 236, 236, 249, 249, 249, 249]}, "dispersion_cm-1": {"(ζ, 0, 0)": {"ζ = 0": [0, 0, 0, 88, 102, 102, 106, 107, 114, 126, 130, 141, 142, 144, 146, 147, 148, 151, 155, 162, 165, 168, 191, 196, 203, 215, 223, 225, 226, 229, 236, 236, 237, 239, 243, 252], "ζ = 1/4*": [37, 42, 64, 87, 92, 102, 103, 113, 116, 121, 133, 139, 140, 142, 146, 150, 151, 152, 156, 157, 160, 178, 178, 191, 213, 218, 224, 226, 227, 231, 233, 233, 235, 237, 243, 249], "ζ = 1/2": [69, 69, 75, 75, 102, 102, 104, 104, 122, 122, 133, 133, 140, 140, 143, 143, 156, 156, 156, 156, 159, 159, 187, 187, 220, 220, 225, 225, 228, 228, 232, 232, 240, 240, 240, 240]}, "(0, ζ, 0)": {"ζ = 0": [0, 0, 0, 88, 102, 102, 106, 107, 114, 126, 130, 141, 142, 144, 146, 147, 148, 151, 155, 162, 165, 168, 191, 196, 203, 215, 223, 225, 226, 229, 236, 236, 237, 239, 243, 252], "ζ = 1/4*": [61, 69, 96, 99, 107, 107, 109, 116, 117, 124, 124, 127, 130, 137, 142, 148, 153, 160, 160, 162, 163, 174, 175, 180, 214, 222, 226, 226, 229, 230, 235, 237, 243, 245, 246, 249], "ζ = 1/2": [100, 100, 102, 102, 105, 105, 112, 112, 114, 114, 132, 132, 140, 140, 143, 143, 155, 155, 168, 168, 171, 171, 174, 174, 204, 204, 225, 225, 235, 235, 237, 237, 243, 243, 256, 256]}, "(0, 0, ζ)": {"ζ = 0": [0, 0, 0, 88, 102, 102, 106, 107, 114, 126, 130, 141, 142, 144, 146, 147, 148, 151, 155, 162, 165, 168, 191, 196, 203, 215, 223, 225, 226, 229, 236, 236, 237, 239, 243, 252], "ζ = 1/4*": [32, 33, 60, 80, 89, 108, 110, 111, 121, 124, 129, 140, 140, 143, 144, 146, 148, 151, 152, 161, 165, 167, 192, 196, 208, 220, 223, 223, 226, 226, 232, 234, 241, 241, 243, 251], "ζ = 1/2": [61, 61, 63, 63, 111, 111, 114, 114, 118, 118, 127, 127, 141, 141, 144, 144, 147, 147, 157, 157, 167, 167, 194, 194, 218, 218, 223, 223, 226, 226, 228, 228, 243, 243, 247, 247]}}, "density_of_states": {"bin_width_cm-1": 20, "percent_of_modes": [0, 0, 1, 2, 7, 12, 14, 16, 11, 2, 6, 17, 10]}, "mean_frequency_cm-1": 165, "mean_frequency_by_element_cm-1": {"Zr": 164, "Pd": 137, "Ge": 194}, "debye_temperature_of_the_mean_frequency_K": 317, "widest_gap_cm-1": 7, "branch_groups": [{"branches": 24, "range_cm-1": [0, 196], "kinetic_energy_percent": {"Pd": 44, "Zr": 39, "Ge": 17}}, {"branches": 12, "range_cm-1": [203, 256], "kinetic_energy_percent": {"Ge": 66, "Zr": 23, "Pd": 11}}], "zero_point_energy_meV_per_atom": 30.7, "vibrational_free_energy_meV_per_atom": {"50 K": 30, "100 K": 27, "200 K": 9, "298 K": -20, "600 K": -152, "1000 K": -387}, "vibrational_entropy_J_per_K_mol_atoms": {"50 K": 2.5, "100 K": 10.3, "200 K": 23.7, "298 K": 32.8, "600 K": 49.7, "1000 K": 62.4}, "isochoric_heat_capacity_J_per_K_mol_atoms": {"50 K": 6.5, "100 K": 15.9, "200 K": 22.0, "298 K": 23.5, "600 K": 24.6, "1000 K": 24.8}, "isochoric_specific_heat_at_298_K_J_per_g_K": 0.261, "mean_on_site_force_constant_N_per_m": {"Zr": 157, "Pd": 131, "Ge": 175}, "rms_displacement_along_one_axis_at_298_K_Å": {"Zr": 0.066, "Pd": 0.072, "Ge": 0.068}, "rms_displacement_along_one_axis_at_0_K_Å": {"Zr": 0.035, "Pd": 0.036, "Ge": 0.037}, "rms_displacement_by_axis_at_298_K_Å": {"Zr": {"a": 0.063, "b": 0.069, "c": 0.065}, "Pd": {"a": 0.074, "b": 0.072, "c": 0.069}, "Ge": {"a": 0.069, "b": 0.065, "c": 0.069}}}, "ground_state": {"method": "r²SCAN", "program": "dft", "energy_above_hull_meV_per_atom": 0, "magnetic_order": "none"}, "notes_on_the_results": {"notes": ["The zone's boundary is listed only where a wave doubles the cell. The softest mode there has 48% of its kinetic energy on Pd, 27% on Ge and 26% on Zr, and moves the atoms mostly along b. Pd moves furthest.", "It's calculated as a metal, without LO–TO splitting, so if the real crystal has a gap, the top of each band of modes may be too low."]}, "run_times": {"this_property": ["r²SCAN single point, 69 runs: from 27 s (12 atoms, 512 k-points) to 10 min (48 atoms, 128 k-points) on 16 vCPUs, summing to 3.6 h.", "phonopy, phonon spectrum and thermal properties from given force constants (12 atoms): 1 s on 4 vCPUs (Intel Xeon).", "phonopy, phonon density of states from given force constants (12 atoms): 1 s on 4 vCPUs (Intel Xeon).", "phonopy, phonon dispersion from given force constants (12 atoms): 1 s on 4 vCPUs (Intel Xeon).", "Together these used 58 vCPU-hours."]}}